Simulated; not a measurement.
{"formula": "K2Ta3WO12", "space_group": "R-3m", "property": "band gap", "method": {"name": "HSE06, without phonons or spin–orbit coupling", "program": "dft", "known_error": "In our tests HSE06 and r²SCAN disagreed on which magnets are half-metals, as on Co₂MnSi and Co₂FeSi, and we have no test of one spin's gap against measurement."}, "notes": ["HSE06 exaggerates a metal's splitting of the spins, and can make a half-metal of one that really has no such gap, or no moments.", "The calculation keeps the crystal's symmetry, so it could miss a gap that needs orbitals or charges to order, or atoms to pair.", "The remaining notes are on the crystal's structure and ground state.", "Without a U, r²SCAN can turn an insulating oxide or halide with moments into a metal.", "r²SCAN can give a metal moments that are too large, or that the real one lacks, and can choose the wrong order."], "caution": "The crystal's structure or ground state is in some doubt; see the notes after the results.", "structure": {"cell": {"a": 7.374, "c": 17.951}, "sites": [["K", "6c", 0, 0, 0.3808], ["Ta", "9d", 0.5, 0, 0.5], ["W", "3a", 0, 0, 0], ["O", "18h", 0.1217, 0.8783, 0.9388], ["O", "18h", 0.1265, 0.8735, 0.1896]], "relaxed_in": "r²SCAN", "starting_structure": "a calculated one from the Alexandria database"}, "values": {"band_gap_eV": 0.0, "gap_of_one_spin_eV": 4.83, "sizes_of_the_largest_moments_within_atomic_spheres_μB": {"O": 0.15}}, "ground_state": {"method": "r²SCAN", "program": "dft", "energy_above_hull_meV_per_atom": 96, "band_gap_eV": 0.0, "band_gap_with_spin_orbit_eV": 0.0, "magnetic_order": "ferromagnetic", "kind_of_order_is_decided_in_this_method": false}, "notes_on_the_results": {"notes": ["It is a half-metal in HSE06: the majority spin has a gap of 4.83 eV, with the Fermi level about 0.4 eV above the gap's lower edge.", "In r²SCAN it is a half-metal too.", "The remaining notes are on the crystal's structure and ground state.", "The magnetic order is undecided, since a rougher run with opposed spins, which are slight within the atomic spheres, ended near or below parallel spins and wasn't followed up.", "The ground state's Fermi level lies about 0.2 eV below a gap of about 3.5 eV, with 1 hole between them for every 18 atoms."]}, "run_times": {"this_property": ["HSE06 single point with band energies (18 atoms, 4×4×4 k-mesh, bands at 4 k-points, spin-polarised): 1.8 min on 16 vCPUs (Intel Xeon).", "PBEsol+U single point (18 atoms, 2×2×2 k-mesh, spin-polarised): 4 s on 4 vCPUs (AMD EPYC).", "HSE06 single point (18 atoms, 4×4×4 k-mesh, spin-polarised): 49 s on 16 vCPUs (Intel Xeon).", "Together these used 42 vCPU-minutes."]}}